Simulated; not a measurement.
{"material": "amorphous Hf₀.₅Sc₀.₅O₁.₅N₀.₁₇ on 4H-SiC", "family": "amorphous insulators on GaN and silicon carbide", "design": {"channel": "4H-SiC", "host": "Sc", "guest": "Hf", "share": 0.5, "nitrogen": 0.1}, "what": "one cell of amorphous Hf₀.₅Sc₀.₅O₁.₅N₀.₁₇", "formula": "Hf19Sc19N7O56", "method": "Quenched from the melt with the learned potential PET-MAD, which also gave the vibrations, and relaxed with its cell in r²SCAN (our DFT code). The gap with vibrations is from one snapshot, so its difference from the gap at rest is noisy. A gap is at Γ. It passes over one filled level for every 20 anions, and up to as many empty ones that are spread over fewer than ten atoms. The optical permittivity is from r²SCAN in VASP.", "check_against_measurements": {"summary": "Barriers for holes were compared with 18 photoemission values from three groups, mostly of simple oxides on GaN. A change of insulator within one group's values was 0.63 eV off, against 1.03 eV for predicting no change, but among the metal oxides alone it was hardly better than predicting no change. Barriers for electrons failed the same check (1.6 eV off, no better than no change), and oxynitrides, the interface's own dipole and the other properties are unchecked.", "properties": {"barrier for holes": {"bar": "missed, with an error in a change of 0.63 eV, where 0.5 was allowed and predicting no change gives 1.03", "least_change_taken_as_resolved": "0.65 eV"}}, "failed": {"barrier for electrons": "an error in a change of 1.63 eV, against a bar of 0.50 and 1.60 for predicting no change"}}, "known_limit": "Against 12 measured cases on GaN and SiC, ten of this method's conduction edges were within about 0.8 eV, as often high as low. MgO's was about 3 eV too low, and that of an oxide of Al and Ti 1.5 eV too high. So a change in the barrier for electrons between insulators was no better than predicting none.", "caveats": ["By our own rule, a cell is partly crystallised if its cations' strongest Bragg peak is over half a perfect crystal's. Glassy ones have 0.15 to 0.4 of it, and some lie between.", "The hybrid's gaps of these glasses can miss those of real films by about 2 eV either way. Silica's is 9.9 eV against a measured 8.9 (Afanas'ev and Stesmans, 2000), and MgO's barriers on GaN are 2.3 eV for holes and 0.1 for electrons, against a measured 1.2 and 2.8 (Supardan and colleagues, 2019)."], "quench_ps": 13.8, "partly_crystallised": true, "density_g_cm3": 6.604, "optical_permittivity_zz": 4.375, "gap_ev": {"r2scan": 3.817, "hse06": 4.76, "dielectric_dependent_pbe0": 5.329, "dielectric_dependent_pbe0_with_vibrations": 4.902}, "cations": {"Hf": {"anions_around": 6.105, "median_bond_angstrom": 2.108}, "Sc": {"anions_around": 5.632, "median_bond_angstrom": 2.081}}, "largest_force_left_ev_angstrom": 0.025, "structure_from_learned_potential": {"lattice_angstrom": [[10.984, 0.0, 0.0], [0.0, 10.984, 0.0], [0.0, 0.0, 10.984]], "sites_fractional": [["O", 0.479, 0.1426, 0.2603], ["Hf", 0.7886, 0.0711, 0.3656], ["Hf", 0.5976, 0.0434, 0.8822], ["O", 0.8624, 0.1824, 0.6323], ["Hf", 0.5226, 0.9934, 0.1659], ["O", 0.3919, 0.041, 0.495], ["O", 0.9416, 0.0019, 0.2627], ["Hf", 0.6757, 0.7994, 0.3004], ["O", 0.9299, 0.5034, 0.7537], ["O", 0.2501, 0.5665, 0.3071], ["Sc", 0.6395, 0.5453, 0.1995], ["O", 0.2938, 0.2762, 0.4392], ["O", 0.4829, 0.3895, 0.9674], ["O", 0.0929, 0.6352, 0.8746], ["Sc", 0.1886, 0.2241, 0.575], ["Hf", 0.1877, 0.8828, 0.126], ["O", 0.9275, 0.8882, 0.7258], ["O", 0.3054, 0.4669, 0.8179], ["Sc", 0.9173, 0.0941, 0.9599], ["O", 0.351, 0.9659, 0.0961], ["N", 0.6919, 0.9738, 0.2456], ["Hf", 0.0897, 0.5862, 0.2074], ["N", 0.0224, 0.1258, 0.8063], ["O", 0.0432, 0.1617, 0.087], ["N", 0.6405, 0.0178, 0.6962], ["O", 0.1828, 0.0011, 0.2766], ["O", 0.7817, 0.4825, 0.2988], ["O", 0.3063, 0.1997, 0.7034], ["O", 0.8373, 0.7302, 0.3438], ["O", 0.6525, 0.1553, 0.4618], ["Sc", 0.0317, 0.8039, 0.8546], ["Sc", 0.3917, 0.6179, 0.6987], ["Sc", 0.8544, 0.577, 0.4414], ["O", 0.4091, 0.6831, 0.8766], ["O", 0.3998, 0.584, 0.5132], ["O", 0.1999, 0.6145, 0.6424], ["O", 0.8248, 0.6842, 0.5944], ["Sc", 0.9681, 0.8504, 0.3611], ["O", 0.3244, 0.3035, 0.1413], ["Hf", 0.2115, 0.0692, 0.8229], ["O", 0.0964, 0.8263, 0.4847], ["O", 0.9032, 0.7414, 0.9632], ["O", 0.7314, 0.4796, 0.539], ["O", 0.8822, 0.223, 0.3052], ["Sc", 0.9285, 0.5566, 0.9431], ["Hf", 0.6741, 0.2041, 0.6456], ["N", 0.1662, 0.9141, 0.9374], ["Sc", 0.2882, 0.3873, 0.2979], ["Sc", 0.8488, 0.3628, 0.1946], ["Hf", 0.7561, 0.8545, 0.6304], ["O", 0.0556, 0.3811, 0.9041], ["Sc", 0.3968, 0.2956, 0.8252], ["Sc", 0.4589, 0.9698, 0.6534], ["O", 0.081, 0.3484, 0.6518], ["Hf", 0.3545, 0.5519, 0.9946], ["O", 0.9543, 0.4967, 0.1172], ["O", 0.0792, 0.1158, 0.4669], ["Sc", 0.6758, 0.3578, 0.9187], ["Sc", 0.2259, 0.9526, 0.4536], ["O", 0.1976, 0.4935, 0.0729], ["N", 0.2939, 0.7285, 0.0893], ["O", 0.0645, 0.7652, 0.2075], ["O", 0.4918, 0.3665, 0.3258], ["Sc", 0.5545, 0.4762, 0.5004], ["Hf", 0.9307, 0.2996, 0.7685], ["O", 0.5575, 0.5417, 0.6874], ["O", 0.7686, 0.9806, 0.9383], ["Hf", 0.9826, 0.0321, 0.6263], ["O", 0.632, 0.8337, 0.4902], ["Hf", 0.3779, 0.853, 0.9438], ["Hf", 0.0562, 0.1442, 0.2798], ["Sc", 0.3862, 0.6854, 0.2417], ["Hf", 0.5039, 0.2918, 0.1407], ["Hf", 0.1544, 0.3083, 0.0473], ["Hf", 0.4686, 0.2003, 0.4343], ["O", 0.5746, 0.2215, 0.8151], ["O", 0.5728, 0.6302, 0.3532], ["O", 0.2621, 0.2151, 0.9315], ["O", 0.4594, 0.5419, 0.1439], ["Hf", 0.1258, 0.4989, 0.7574], ["O", 0.8354, 0.2528, 0.9364], ["N", 0.8581, 0.9581, 0.4974], ["Sc", 0.7277, 0.7889, 0.9619], ["O", 0.1742, 0.009, 0.646], ["N", 0.4057, 0.9978, 0.8286], ["O", 0.5247, 0.3053, 0.5793], ["O", 0.1148, 0.3257, 0.2433], ["Hf", 0.7404, 0.5625, 0.7128], ["O", 0.0345, 0.5777, 0.386], ["O", 0.5616, 0.1423, 0.0433], ["O", 0.5556, 0.8896, 0.9967], ["O", 0.6852, 0.7073, 0.1335], ["Sc", 0.1887, 0.6617, 0.469], ["O", 0.7015, 0.7479, 0.7831], ["O", 0.677, 0.3696, 0.1172], ["Sc", 0.4697, 0.7517, 0.4733], ["O", 0.4914, 0.8374, 0.2667], ["O", 0.7455, 0.5294, 0.9103], ["O", 0.419, 0.7953, 0.6415], ["O", 0.3066, 0.7883, 0.3956], ["O", 0.7476, 0.3552, 0.7419]]}, "structure_after_r2scan": {"lattice_angstrom": [[11.005, 0.258, 0.016], [0.258, 10.777, -0.031], [0.016, -0.031, 11.114]], "sites_fractional": [["O", 0.4769, 0.1427, 0.2593], ["Hf", 0.7902, 0.0672, 0.3598], ["Hf", 0.6163, 0.0382, 0.8817], ["O", 0.8625, 0.1805, 0.6313], ["Hf", 0.525, 0.9929, 0.1656], ["O", 0.3909, 0.0414, 0.4891], ["O", 0.9532, 0.0003, 0.2693], ["Hf", 0.6774, 0.7898, 0.296], ["O", 0.9247, 0.5049, 0.752], ["O", 0.2494, 0.5697, 0.3052], ["Sc", 0.6336, 0.5227, 0.2178], ["O", 0.2994, 0.284, 0.4492], ["O", 0.4816, 0.3869, 0.9658], ["O", 0.0762, 0.646, 0.87], ["Sc", 0.1993, 0.2185, 0.5822], ["Hf", 0.1871, 0.8885, 0.1255], ["O", 0.9236, 0.8885, 0.7215], ["O", 0.3021, 0.4682, 0.8207], ["Sc", 0.9387, 0.1008, 0.9596], ["O", 0.3533, 0.9639, 0.0923], ["N", 0.6956, 0.9665, 0.2415], ["Hf", 0.0806, 0.5754, 0.2208], ["N", 0.0247, 0.1327, 0.798], ["O", 0.0226, 0.1972, 0.1014], ["N", 0.6295, 0.0157, 0.6919], ["O", 0.1889, 0.0131, 0.2703], ["O", 0.7958, 0.4721, 0.2875], ["O", 0.3262, 0.1847, 0.7044], ["O", 0.8434, 0.72, 0.3321], ["O", 0.655, 0.1513, 0.4619], ["Sc", 0.9958, 0.8142, 0.8741], ["Sc", 0.3897, 0.6297, 0.6973], ["Sc", 0.8557, 0.5649, 0.4355], ["O", 0.4323, 0.6715, 0.8782], ["O", 0.392, 0.5927, 0.5126], ["O", 0.2012, 0.6238, 0.6472], ["O", 0.8242, 0.6793, 0.5831], ["Sc", 0.9706, 0.8413, 0.364], ["O", 0.3198, 0.3058, 0.1394], ["Hf", 0.206, 0.0645, 0.8347], ["O", 0.1004, 0.8374, 0.4878], ["O", 0.8782, 0.73, 0.9758], ["O", 0.7322, 0.4718, 0.5324], ["O", 0.8776, 0.2235, 0.3079], ["Sc", 0.931, 0.5466, 0.9412], ["Hf", 0.6742, 0.2027, 0.6441], ["N", 0.1118, 0.9444, 0.9621], ["Sc", 0.2923, 0.3879, 0.303], ["Sc", 0.8543, 0.345, 0.1716], ["Hf", 0.754, 0.8561, 0.6223], ["O", 0.0613, 0.3907, 0.899], ["Sc", 0.3923, 0.2897, 0.8328], ["Sc", 0.4354, 0.9892, 0.6648], ["O", 0.0881, 0.3509, 0.6532], ["Hf", 0.3547, 0.5517, 0.9961], ["O", 0.9648, 0.4795, 0.1103], ["O", 0.0868, 0.1201, 0.4689], ["Sc", 0.6756, 0.3587, 0.9156], ["Sc", 0.2283, 0.9589, 0.4456], ["O", 0.194, 0.5068, 0.0745], ["N", 0.305, 0.7314, 0.0794], ["O", 0.0773, 0.7599, 0.2095], ["O", 0.4956, 0.3653, 0.3257], ["Sc", 0.5512, 0.4781, 0.5033], ["Hf", 0.9312, 0.3027, 0.7629], ["O", 0.5577, 0.5518, 0.6759], ["O", 0.787, 0.0161, 0.9248], ["Hf", 0.9889, 0.0262, 0.6233], ["O", 0.6377, 0.8302, 0.4801], ["Hf", 0.4054, 0.8432, 0.9537], ["Hf", 0.0548, 0.1538, 0.2876], ["Sc", 0.3862, 0.6849, 0.2395], ["Hf", 0.4998, 0.2915, 0.1367], ["Hf", 0.1476, 0.3249, 0.0526], ["Hf", 0.4733, 0.1984, 0.4337], ["O", 0.5806, 0.2192, 0.8176], ["O", 0.5709, 0.6242, 0.3613], ["O", 0.2505, 0.219, 0.9314], ["O", 0.4543, 0.5273, 0.1487], ["Hf", 0.1257, 0.5055, 0.7553], ["O", 0.8483, 0.2784, 0.9381], ["N", 0.8609, 0.9566, 0.4943], ["Sc", 0.7027, 0.7223, 0.9587], ["O", 0.1827, 0.0113, 0.6508], ["N", 0.3906, 0.9852, 0.8408], ["O", 0.5242, 0.3055, 0.5792], ["O", 0.118, 0.3418, 0.2571], ["Hf", 0.7411, 0.5624, 0.7016], ["O", 0.0391, 0.5815, 0.4001], ["O", 0.5539, 0.1365, 0.0394], ["O", 0.5769, 0.8821, 0.9945], ["O", 0.6688, 0.681, 0.1393], ["Sc", 0.1979, 0.6641, 0.4723], ["O", 0.7032, 0.747, 0.7736], ["O", 0.675, 0.3586, 0.1144], ["Sc", 0.4705, 0.7629, 0.4718], ["O", 0.4925, 0.8364, 0.264], ["O", 0.7356, 0.5384, 0.9087], ["O", 0.4157, 0.8065, 0.6374], ["O", 0.3071, 0.7918, 0.3877], ["O", 0.7428, 0.3582, 0.7407]]}, "run_times": ["r²SCAN and HSE06 on the channel's crystal in our DFT code (8 atoms): 8 s on 16 vCPUs (Intel Xeon).", "melt, quench and vibrations of the glass with PET-MAD, 6 runs (101 atoms): 1,598 to 2,360 s each on 4 vCPUs (AMD EPYC).", "r²SCAN relaxation of the glass in our DFT code, 6 runs (101 atoms): 128 to 354 s each on 16 vCPUs (AMD EPYC, Intel Xeon).", "levels of the glass in our DFT code, once with HSE06 and twice with dielectric-dependent PBE0, 6 runs (101 atoms): 364 to 923 s each on 16 vCPUs (AMD EPYC, Intel Xeon).", "melt and quench of the insulator on the channel with PET-MAD, 10 runs (275 atoms): 713 to 1,452 s each on 16 vCPUs (AMD EPYC, Intel Xeon).", "r²SCAN relaxation of the stack in our DFT code, 10 runs (371 atoms): 245 to 715 s each on 16 vCPUs (Intel Xeon)."]}